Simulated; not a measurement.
{"material": "amorphous Si₂₂Zr₁₈Zn₆Te₅₄ oxide", "family": "optical oxide films and glasses", "design": {"base": "Te", "second": "Si", "second_percent": 22, "third": "Zr", "third_percent": 18, "fourth": "Zn", "fourth_percent": 6}, "nominal_atomic_percent": {"O": 65.99, "Si": 7.48, "Te": 18.37, "Zn": 2.04, "Zr": 6.12}, "method": "One cell of this glass, which learned potentials quenched from the melt and DFT then relaxed. One cell's values scatter about the glass's. Springs kept the hot anions from pairing. So fast a quench leaves more disorder than a real glass has, and the composition may really crystallise or unmix. VASP then calculated the cells in r²SCAN+rVV10 at one k-point, without spin. A cell counts as relaxed if no force is over 0.15 eV/Å. A learned potential proposes how the ions follow a strain or a field, and directions in which it slides are pinned. That can leave one cell's modulus a fifth too high. The moduli are Voigt's averages, an upper bound. Neighbours are counted within 1.32 times the cation's usual distance to its three nearest anions, and their means are over the cations. The mean bond length averages each kind of bond's median. The formation energy is from the elements' crystals and molecules, whose runs had their own cutoff and k-meshes, with no correction. The electrons' responses are plain r²SCAN's. The spectrum is of independent electrons on a finer mesh, with the empty bands raised by HSE06's shift. Tauc's line is fitted where α is 30,000 to 200,000 per cm, and no gap is given where it ends well below the cells' lowest transitions. The index is at 633 nm, from ε∞ in a finite field, with that spectrum's dispersion.", "check_against_measurements": {"summary": "Against measurements on dense films and bulk glasses of oxides and oxynitrides, this method's mean error, and its root-mean-square error in a change, were: density 1% low and 5% (45 cases); Young's modulus 18% low and 21% (29 cases); index 1% high and 3% (34 cases); dielectric constant κ 3% low and 37% (76 cases); Tauc gap 13% low and 23% (31 cases, and 1 with no value). Over amorphous materials of all sorts, they were 1% high and 2% for 50 bond lengths, and 1% high and 13% for 53 coordination numbers. No formation energy or thermal conductivity was compared.", "properties": {"density": {"bar": "met", "least_change_taken_as_resolved": "12%"}, "Young's modulus": {"bar": "missed, with an error in a change of 21% (23% among films), against a bar of 11% and 64% for predicting no change", "least_change_taken_as_resolved": "26%"}, "refractive index": {"bar": "missed, with an error in a change of 4.1% among films, against a bar of 3.5% and 19% for predicting no change", "least_change_taken_as_resolved": "7%"}, "dielectric constant κ": {"bar": "missed, with an error in a change of 37% (45% among films), against a bar of 15% and 90% for predicting no change", "least_change_taken_as_resolved": "57%"}, "Tauc gap": {"bar": "missed, with an error in a change of 23%, against a bar of 9% and 39% for predicting no change", "least_change_taken_as_resolved": "26%"}, "mean bond length": {"bar": "missed, with an error in a change of 2.7% among films, against a bar of 2% and 22% for predicting no change", "least_change_taken_as_resolved": "4%"}, "mean coordination number": {"bar": "missed, with an error in a change of 13% (15% among films), against a bar of 10% and 69% for predicting no change", "least_change_taken_as_resolved": "17%"}}}, "atoms_in_the_cell": {"O": 64, "Si": 7, "Te": 18, "Zn": 2, "Zr": 6}, "density_g_per_cm3": 4.604, "youngs_modulus_gpa": 43.835, "mean_coordination": 4.212, "mean_bond_length_angstrom": 1.925, "formation_energy_ev_per_atom": -1.965, "static_dielectric_constant": 13.054, "refractive_index": 1.945, "tauc_gap_ev": 3.921, "bulk_modulus_gpa": 30.24, "shear_modulus_gpa": 17.417, "electronic_dielectric_constant": 3.619, "hse06_gap_between_levels_at_gamma_ev": 4.004, "failures": [], "structure_from_the_learned_potential": {"cubic_cell_side_angstrom": 11.407, "positions_angstrom": {"O": [[4.34, 2.144, 2.203], [1.046, 7.888, 7.766], [2.847, 9.002, 9.255], [7.388, 2.761, 2.485], [7.404, 4.932, 6.905], [10.407, 7.598, 6.127], [5.446, 8.843, 9.742], [9.431, 6.515, 3.62], [1.365, 6.889, 11.303], [6.632, 1.726, 10.043], [10.595, 5.163, 0.795], [2.386, 0.322, 4.18], [1.017, 4.929, 2.992], [0.38, 3.422, 5.589], [4.501, 9.625, 7.383], [7.23, 1.052, 6.273], [4.747, 7.607, 3.222], [11.188, 0.086, 5.191], [7.178, 9.544, 4.39], [4.696, 11.231, 9.502], [10.399, 10.862, 9.979], [0.356, 10.853, 2.569], [1.905, 5.623, 8.771], [2.171, 11.249, 7.246], [0.348, 7.819, 2.138], [1.084, 0.986, 9.508], [1.108, 6.018, 5.94], [10.174, 7.56, 10.861], [6.096, 0.711, 3.495], [5.833, 6.191, 5.192], [5.513, 4.251, 8.87], [3.48, 4.912, 1.384], [7.696, 7.53, 6.313], [9.046, 3.241, 5.013], [5.031, 10.135, 2.291], [11.287, 1.524, 0.978], [5.614, 2.881, 4.957], [1.267, 8.617, 5.203], [2.975, 3.035, 8.745], [2.607, 3.076, 3.661], [3.046, 2.522, 5.956], [10.725, 1.109, 7.71], [1.317, 4.151, 10.795], [8.83, 0.562, 4.026], [3.911, 6.62, 9.782], [9.986, 3.759, 7.689], [9.272, 9.499, 1.077], [3.444, 5.625, 4.225], [8.846, 0.774, 0.508], [0.815, 9.555, 0.195], [5.654, 5.158, 2.798], [4.574, 0.198, 5.683], [3.747, 4.769, 6.807], [9.004, 10.39, 6.279], [2.802, 8.499, 1.557], [5.776, 6.819, 7.849], [5.741, 3.605, 0.54], [5.583, 6.143, 0.352], [10.065, 2.702, 10.034], [9.932, 9.536, 4.023], [6.947, 8.489, 1.91], [7.745, 5.479, 9.689], [7.511, 10.887, 8.508], [7.553, 8.026, 10.685]], "Si": [[6.628, 6.376, 6.582], [4.911, 6.115, 3.895], [4.308, 9.701, 9.012], [1.341, 8.21, 0.903], [0.599, 7.545, 6.206], [9.676, 10.904, 4.863], [5.152, 4.923, 1.286]], "Te": [[6.978, 10.366, 2.713], [0.676, 0.925, 3.71], [4.769, 8.378, 1.491], [0.083, 2.597, 8.696], [0.246, 10.963, 8.528], [11.205, 5.953, 10.61], [6.59, 11.311, 10.124], [10.213, 4.417, 5.903], [3.009, 4.577, 10.004], [7.385, 3.985, 8.633], [8.643, 7.73, 0.746], [2.889, 7.261, 8.191], [4.336, 3.059, 7.341], [3.203, 10.326, 6.019], [7.076, 10.64, 6.608], [6.054, 1.915, 1.441], [2.036, 3.751, 1.956], [9.701, 2.436, 0.534]], "Zn": [[10.905, 6.073, 2.523], [0.459, 9.089, 3.575]], "Zr": [[8.95, 7.911, 4.832], [10.703, 10.792, 0.534], [2.263, 4.478, 5.305], [7.457, 2.136, 4.496], [4.191, 1.678, 4.277], [6.053, 6.866, 9.832]]}}, "structure_relaxed_by_dft": {"cubic_cell_side_angstrom": 11.481, "positions_angstrom": {"O": [[4.378, 2.146, 2.226], [1.141, 7.919, 7.805], [2.933, 9.049, 9.287], [7.433, 2.757, 2.51], [7.417, 4.94, 6.959], [10.502, 7.679, 6.242], [5.551, 8.935, 9.724], [9.596, 6.572, 3.698], [1.385, 6.997, 11.4], [6.643, 1.774, 10.054], [10.683, 5.259, 0.812], [2.367, 0.342, 4.162], [1.065, 4.941, 2.961], [0.338, 3.456, 5.53], [4.533, 9.696, 7.373], [7.241, 1.058, 6.281], [4.78, 7.64, 3.266], [11.263, 0.12, 5.201], [7.241, 9.673, 4.471], [4.751, 11.312, 9.494], [10.531, 10.896, 10.043], [0.313, 10.936, 2.599], [1.967, 5.682, 8.828], [2.209, 11.29, 7.25], [0.407, 7.897, 2.184], [1.094, 0.985, 9.514], [1.096, 6.045, 5.954], [10.233, 7.638, 10.99], [6.129, 0.726, 3.495], [5.796, 6.211, 5.276], [5.464, 4.157, 8.8], [3.515, 4.916, 1.392], [7.733, 7.525, 6.301], [9.077, 3.296, 5.019], [5.078, 10.17, 2.402], [11.324, 1.514, 0.972], [5.625, 2.882, 4.973], [1.262, 8.656, 5.231], [2.904, 3.075, 8.79], [2.642, 3.117, 3.654], [2.979, 2.51, 5.957], [10.761, 1.066, 7.782], [1.365, 4.237, 10.904], [8.883, 0.588, 4.073], [3.958, 6.684, 9.854], [10.046, 3.657, 7.669], [9.339, 9.573, 1.096], [3.435, 5.659, 4.242], [8.902, 0.781, 0.414], [0.857, 9.65, 0.248], [5.668, 5.189, 2.844], [4.57, 0.196, 5.677], [3.731, 4.72, 6.819], [9.073, 10.516, 6.34], [2.877, 8.583, 1.58], [5.854, 6.833, 7.945], [5.795, 3.625, 0.6], [5.604, 6.187, 0.381], [10.171, 2.71, 10.091], [9.99, 9.615, 4.092], [7.021, 8.547, 2.013], [7.625, 5.429, 9.777], [7.572, 11.038, 8.553], [7.599, 8.057, 10.852]], "Si": [[6.65, 6.392, 6.634], [4.916, 6.14, 3.946], [4.381, 9.772, 9.01], [1.398, 8.302, 0.951], [0.631, 7.582, 6.258], [9.742, 11.008, 4.906], [5.188, 4.955, 1.315]], "Te": [[7.022, 10.438, 2.777], [0.666, 0.937, 3.713], [4.835, 8.442, 1.563], [0.034, 2.586, 8.701], [0.266, 11.031, 8.583], [11.301, 6.066, 10.73], [6.618, 11.438, 10.151], [10.259, 4.421, 5.929], [3.021, 4.602, 10.052], [7.333, 3.973, 8.662], [8.718, 7.801, 0.816], [2.962, 7.298, 8.252], [4.248, 2.996, 7.384], [3.244, 10.378, 6.029], [7.161, 10.734, 6.658], [6.089, 1.928, 1.475], [2.076, 3.755, 1.946], [9.759, 2.426, 0.492]], "Zn": [[11.055, 6.133, 2.564], [0.445, 9.178, 3.622]], "Zr": [[9.068, 7.956, 4.915], [10.784, 10.854, 0.543], [2.256, 4.499, 5.317], [7.484, 2.163, 4.522], [4.191, 1.689, 4.288], [6.087, 6.956, 9.947]]}}, "run_times": ["melt and quench on the learned potential PET-MAD-S 1.6 (with VASP's single points, to correct its pressure), 6 runs (97 to 100 atoms): 4,126 to 6,686 s each on 4 vCPUs (AMD EPYC, Intel Xeon).", "r²SCAN+rVV10 relaxation in VASP, 6 runs (97 to 100 atoms): 839 to 2,145 s each on 16 vCPUs (AMD EPYC).", "r²SCAN response to a field in VASP, 4 runs (97 to 100 atoms): 1,372 to 2,965 s each on 16 vCPUs (AMD EPYC, Intel Xeon).", "r²SCAN+rVV10 force constants in VASP, 4 runs (97 to 100 atoms): 1,078 to 1,229 s each on 16 vCPUs (AMD EPYC, Intel Xeon).", "r²SCAN+rVV10 elastic constants in VASP, 5 runs (97 to 100 atoms): 2,184 to 2,516 s each on 16 vCPUs (AMD EPYC, Intel Xeon).", "HSE06 levels in VASP, 4 runs (97 to 100 atoms): 234 to 258 s each on 16 vCPUs (AMD EPYC).", "r²SCAN optical spectrum in VASP, 4 runs (97 to 100 atoms): 710 to 913 s each on 16 vCPUs (AMD EPYC, Intel Xeon).", "r²SCAN+rVV10 elastic constants in VASP, with no result: 1,677 s on 16 vCPUs (AMD EPYC)."]}